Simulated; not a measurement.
{"formula": "TiMnRhSi", "space_group": "F-43m", "property": "dielectric response", "method": {"name": "r²SCAN perturbation theory, at 0 K", "program": "dft", "known_error": "In our tests against measurements, in r²SCAN, electronic permittivities over 5, in transition metals' compounds, were typically 16% too high (12 crystals), and static ones over 40 were from 6 to 130% too high, the largest worst (8, mostly measured at room temperature)."}, "notes": ["In our tests on crystals that have gaps under 1.5 eV and no Pb or Bi, the electronic permittivity was up to 40% off.", "The indices and the reflectance, at normal incidence, hold well below the gap and above the vibrations, and the polarisability is by Clausius and Mossotti's relation.", "The listed frequencies are harmonic, at Γ and transverse, with each degenerate set given once. Stability away from Γ wasn't calculated.", "The static permittivity is for a cell that keeps its shape, so it leaves out any part from a piezoelectric strain.", "The remaining notes are on the crystal's structure and ground state.", "In an intermetallic compound, boride, carbide or silicide of a transition metal, the gap in r²SCAN can be too wide as well as too narrow."], "caution": "Some of these results are doubtful; see the notes after them.", "structure": {"cell": {"a": 5.856}, "sites": [["Ti", "4a", 0, 0, 0], ["Mn", "4c", 0.25, 0.25, 0.25], ["Rh", "4d", 0.75, 0.75, 0.75], ["Si", "4b", 0.5, 0.5, 0.5]], "relaxed_in": "r²SCAN", "starting_structure": "a calculated one from the Open Quantum Materials Database"}, "values": {"static_permittivity": 53.0, "electronic_permittivity": 26.7, "ionic_permittivity": 26.3, "refractive_index": 5.17, "principal_refractive_indices": [5.172, 5.172, 5.172], "birefringence": 0.0, "reflectance_below_the_gap": 0.457, "electronic_polarisability_Å3_per_formula_unit": 10.7, "static_permittivity_tensor": [[53.0, 0, 0], [0, 53.0, 0], [0, 0, 53.0]], "electronic_permittivity_tensor": [[26.7, 0, 0], [0, 26.7, 0], [0, 0, 26.7]], "born_charges_e": [{"site": "Ti", "mean": 5.68}, {"site": "Mn", "mean": -5.68}, {"site": "Rh", "mean": -4.39}, {"site": "Si", "mean": 4.38}], "infrared_active_frequencies_cm-1": [272, 287, 312], "permittivity_that_each_adds": [14.0, 9.21, 3.08], "other_optical_frequencies_cm-1": [], "highest_polar_longitudinal_frequency_cm-1": 399}, "ground_state": {"method": "r²SCAN", "program": "dft", "energy_above_hull_meV_per_atom": 65, "magnetic_order": "none"}, "notes_on_the_results": {"notes": ["The k-mesh may be coarse for the vibrations. It wasn't refined further, since a small error in their forces would change the static permittivity by under 4%.", "The least direct gap is only 0.80 eV in r²SCAN, whose gaps are usually too narrow, so the electronic permittivity and the figures that grow with it may be too large. In our tests r²SCAN's ε∞ was 7% above measurement in GaAs, but 29% in Cu₂O, whose band edge has d states.", "Of the 26.3 that the ions add to the mean permittivity, 14.0 comes from the vibration at 272 cm⁻¹ (kinetic energy 47% Rh, 42% Ti and 11% Si), 9.21 from that at 287 cm⁻¹ (70% Mn and 20% Ti) and 3.08 from that at 312 cm⁻¹ (77% Si and 18% Ti). The polar vibrations' mean frequency, weighted by what each adds and taken over inverse squares, is 281 cm⁻¹.", "The lowest optical vibration's kinetic energy is 47% Rh, 42% Ti and 11% Si, and the highest one's 77% Si and 18% Ti."]}, "run_times": {"this_property": ["r²SCAN DFPT Γ-point phonons, permittivity and Born charges with their ground state (4 atoms, 432 k-points, further k-points of its own for the field's response): 24 s on 4 vCPUs (Intel Xeon)."]}}